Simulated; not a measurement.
{"formula": "Ir4Sn3Si", "space_group": "Pm", "property": "Mössbauer parameters", "of": {"nucleus": "193Ir"}, "method": {"name": "r²SCAN", "program": "dft", "known_error": "These runs use's own PAW data, which differ from the ground state's."}, "notes": ["Spin–orbit coupling is left out, which can move the gradients at and beside Ir and Sn. In our tests it moved some heavy elements' by next to nothing, and Bi's in Bi₂Se₃ by over half."], "values": {"sites": {"Ir1": {"isomer_shift_mm_per_s": -0.06, "quadrupole_splitting_mm_per_s": -4.28, "Vzz_1e21_V_per_m2": -27.7, "asymmetry": 0.06, "Vzz_axis": "along a (towards a neighbouring Ir)"}, "Ir2": {"isomer_shift_mm_per_s": -0.66, "quadrupole_splitting_mm_per_s": -3.56, "Vzz_1e21_V_per_m2": -22.8, "asymmetry": 0.27, "Vzz_axis": "towards a neighbouring Ir"}, "Ir3": {"isomer_shift_mm_per_s": -0.1, "quadrupole_splitting_mm_per_s": -4.14, "Vzz_1e21_V_per_m2": -26.8, "asymmetry": 0.07, "Vzz_axis": "along a (towards a neighbouring Ir)"}, "Ir4": {"isomer_shift_mm_per_s": -0.54, "quadrupole_splitting_mm_per_s": -3.64, "Vzz_1e21_V_per_m2": -22.6, "asymmetry": 0.53, "Vzz_axis": "towards a neighbouring Ir"}}, "mean_isomer_shift_mm_per_s": -0.34}, "structure": {"cell": {"a": 5.702, "b": 3.857, "c": 6.585, "beta": 90.39}, "sites": [["Ir", "1a", 0, 0, 0], ["Ir", "1a", 0.4715, 0, 0.9626], ["Ir", "1b", 0.0018, 0.5, 0.5004], ["Ir", "1b", 0.4722, 0.5, 0.5588], ["Sn", "1a", 0.2716, 0, 0.3323], ["Sn", "1a", 0.7651, 0, 0.6591], ["Sn", "1b", 0.7117, 0.5, 0.1709], ["Si", "1b", 0.2038, 0.5, 0.8454]], "relaxed_in": "r²SCAN", "starting_structure": "a calculated one from the Open Quantum Materials Database"}, "ground_state": {"method": "r²SCAN", "program": "dft", "energy_above_hull_meV_per_atom": 92, "magnetic_order": "none"}, "notes_on_the_results": {"notes": ["The parameters are for atoms at rest. Velocities are for the γ ray of 73 keV. The splitting has the sign of eQVzz, for the ground level's tabulated quadrupole moment Q of +751 mb (Stone, IAEA, INDC(NDS)-0833, 2021). A site's number counts its element's sites in the structure's order.", "By Löwdin's projections in the DFT code, Ir1's d orbitals hold 8.21 electrons, and dxy + dx²−y² − (dxz + dyz)/2 − dz² is +0.14, with z along the axis of Vzz; Ir2's d orbitals hold 8.18 electrons, and dxy + dx²−y² − (dxz + dyz)/2 − dz² is +0.14, with z along the axis of Vzz; Ir3's d orbitals hold 8.24 electrons, and dxy + dx²−y² − (dxz + dyz)/2 − dz² is +0.17, with z along the axis of Vzz. These counts move charge from anions to cations, so they compare only between sites with like neighbours, and to about 0.03 electron. A positive imbalance makes Vzz more positive, but uneven p orbitals, which aren't counted, often outweigh it.", "The isomer shift is against Ir metal, from the density at the nucleus by a straight line that is fitted to the measured shifts of 7 sites. So few sites make the known error itself unsure, and five of them are complex ions, which we calculated in salts of our own choice."]}, "run_times": {"this_property": ["r²SCAN single point with electric field gradients (8 atoms, 2,700 k-points): 65 s on 16 vCPUs (Intel Xeon).", "r²SCAN single point with electric field gradients on a coarser k-mesh as a check (8 atoms, 1,232 k-points): 4.2 min on 4 vCPUs (Intel Xeon).", "r²SCAN single point (8 atoms, 588 k-points): 20 s on 16 vCPUs (Intel Xeon).", "Together these used 40 vCPU-minutes."]}}